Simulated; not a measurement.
{"formula": "Na3CrZr2S6", "space_group": "C2/m", "property": "magnetic ground state among collinear orders", "method": {"name": "r²SCAN", "program": "dft", "known_error": "On metals of V to Ni other than oxides and halides in our tests, it told rightly whether a magnet has a net moment or is an antiferromagnet in 82 of 96, made strong magnets' net moments 14% too large on average, and gave moments to 13 of 22 that have no magnetic order. Its competing phases and elements may have used any of our builds. Put on one zero, their energies agreed within 0.13 meV per atom in nine of ten, but about one magnetic run in fifty ended in another state."}, "notes": ["The moments are spins alone, and a site's is that within a sphere whose radius is about 0.4 of its atom's shortest bond.", "In our tests r²SCAN made most magnetic metals' net moments too large, a few by over half. A weak moment can be several times too large, and even a large one may not be real.", "Without a U, r²SCAN can turn an insulating sulfide or selenide with moments into a metal, as r²SCAN did GaV₄S₈ in our tests, though most such metals had no gap in HSE06 either.", "r²SCAN puts the magnetic metals Cr, Fe and Co too low in energy beside many of their compounds, so this crystal's energy above the hull may be too high."], "caution": "Some of these results are doubtful; see the notes after them.", "structure": {"cell": {"a": 6.389, "b": 11.157, "c": 6.952, "beta": 107.23}, "sites": [["Na", "2a", 0, 0, 0], ["Na", "4g", 0, 0.3355, 0], ["Cr", "2d", 0, 0.5, 0.5], ["Zr", "4h", 0, 0.1718, 0.5], ["S", "4i", 0.247, 0, 0.7104], ["S", "8j", 0.2434, 0.334, 0.7244]], "relaxed_in": "r²SCAN", "starting_structure": "a calculated one from the Alexandria database"}, "values": {"magnetic_order": "ferromagnetic", "kind_of_order_is_decided_in_this_method": false, "net_moment_μB_per_formula_unit": 3.0, "magnetisation_T": 0.15, "site_moments_μB": {"Cr": 3.3, "Zr": -0.17}, "spin_polarisation_at_fermi_level_percent": -84, "whole_band_gap_of_the_insulating_spin_eV": 0.23, "list_of_orders": [{"order": "spins opposed in none of the Cr–Cr pairs at 6.39 Å, none at 6.43 Å and all at 6.95 Å", "energy_meV_per_magnetic_atom": -0.3}, {"order": "parallel spins", "energy_meV_per_magnetic_atom": 0}, {"order": "spins opposed in half of the Cr–Cr pairs at 6.39 Å, 1/4 at 6.43 Å and all at 6.95 Å", "energy_meV_per_magnetic_atom": 16.9}, {"order": "spins opposed in all of the Cr–Cr pairs at 6.39 Å, half at 6.43 Å and all at 6.95 Å", "energy_meV_per_magnetic_atom": 46}]}, "ground_state": {"method": "r²SCAN", "program": "dft", "energy_above_hull_meV_per_atom": 35}, "notes_on_the_results": {"notes": ["By their coarse meshes of k-points, the list's energies can be several meV off.", "The polarisation is averaged over about 0.1 eV, and is negative since it favours the minority spin.", "The magnetic order is undecided, since the lowest states are too close to rank with confidence. One of them has opposed spins and no net moment, and the values are for another.", "This is the lowest state found from seven collinear starts. The list's distances and energies, per Cr, are from rougher runs with fewer k-points, on the structure relaxed from parallel spins. With the full k-points, and relaxed only where that promised a gain, the best other state lies 0.2 meV per Cr higher. The list leaves out further states, from +48 up.", "It is a half-metal, with its gap in the majority spin. The polarisation's average reaches an edge of that gap, so the polarisation isn't a half-metal's 100% in the other spin, and the crystal may only be near one."]}}